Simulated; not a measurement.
{"formula": "NiPt12O16", "space_group": "P-1", "property": "orbital make-up of the electronic states", "method": {"name": "r²SCAN+U (U = 2.4 eV on Ni), with Löwdin's projections of the states", "program": "our DFT code", "known_error": "In our tests on eleven compounds of Cr to Ni, VASP's U, which acts on other orbitals than our DFT code's, gave the d states 1 to 9 points more of the valence edge, in one made the lowest empty state another band's, and moved the d states' centre up by up to 0.4 eV and the anion's p down by up to 0.6 in the five where those were compared, while another choice of orbitals often changes a share by 10 to 60% of itself."}, "notes": ["Our DFT code projects the states on free atoms' orbitals, made orthogonal by Löwdin's method, and our own script averages over energy, so counts and shares are approximate.", "A shell's centre is the mean energy of the middle 80% of its filled states, over all its element's atoms, and its marks are the means around their 10% and 90% points. Its count includes its share of the bonds, so a formally empty shell has one too.", "What a shell has below the lowest energy that is counted, as in the 2s bands of N, O and F, is left out, so its count can be short.", "Energies are from the Fermi level, and states are counted down to −12 eV. A shell may have gaps between its marks, so its centre is a mean and needn't be a level. Weight in a distant band can pull a mark far out, and the centre too.", "The U lowers the filled states of the shell that it acts on and raises the empty ones, so these figures depend on its size.", "Densities of states are of both spins, and are converged to about 5%, except beside narrow peaks and in dips. Those at the Fermi level are averaged over about 0.1 eV, so beside a steep edge they take in its tail.", "The rest of the states lies in shells that aren't named, such as most elements' outer s, or in no orbital, as between the atoms. Most metals' empty p shells aren't projected on, so their neighbours' counts and shares take in part of that weight.", "These states are calculated without spin–orbit coupling, which would split Pt 5d.", "The remaining notes are on the crystal's structure and ground state.", "r²SCAN+U can choose the wrong magnetic order, or give one to a crystal that really has none.", "With a U, an order of the d orbitals can distort a crystal far more than it really does."], "caution": "The crystal's structure or ground state is in some doubt; see the notes after the results.", "structure": {"cell": {"a": 5.609, "b": 5.639, "c": 11.213, "alpha": 89.55, "beta": 89.46, "gamma": 89.49}, "sites": [["Ni", "1a", 0, 0, 0], ["Pt", "2i", 0.0041, 0.4998, 0.6256], ["Pt", "2i", 0.0108, 0.5145, 0.1251], ["Pt", "2i", 0.2459, 0.9981, 0.7512], ["Pt", "2i", 0.253, 0.0144, 0.2567], ["Pt", "2i", 0.4917, 0.7493, 0.9954], ["Pt", "2i", 0.495, 0.7494, 0.4968], ["O", "2i", 0.2049, 0.7656, 0.8871], ["O", "2i", 0.228, 0.2208, 0.8953], ["O", "2i", 0.2277, 0.7978, 0.1156], ["O", "2i", 0.2405, 0.7526, 0.3757], ["O", "2i", 0.2433, 0.2461, 0.3867], ["O", "2i", 0.2498, 0.753, 0.6255], ["O", "2i", 0.2695, 0.2637, 0.6355], ["O", "2i", 0.2804, 0.2857, 0.1413]], "relaxed_in": "r²SCAN+U (U = 2.4 eV on Ni)", "starting_structure": "a calculated one from the Alexandria database"}, "values": {"filled_shells": {"Ni 3d": {"electrons_per_atom": 8.2, "centre_eV": -4.29, "lower_mark_eV": -6.9, "upper_mark_eV": -2.7}, "Pt 5d": {"electrons_per_atom": 8.1, "centre_eV": -3.41, "lower_mark_eV": -7.3, "upper_mark_eV": -0.9}, "O 2p": {"electrons_per_atom": 4.9, "centre_eV": -5.09, "lower_mark_eV": -8.1, "upper_mark_eV": -1.0}}, "states_at_the_fermi_level_per_eV_per_atom": 0.33, "mean_states_per_eV_per_atom_in_ranges_from_the_fermi_level": {"−1.5 to 0 eV": 0.75, "−0.3 to 0 eV": 0.48, "0 to 0.3 eV": 0.21, "0 to 1.5 eV": 0.15}, "shares_at_the_fermi_level_percent": {"Pt 5d": 55, "O 2p": 38, "the rest": 7}, "states_at_the_fermi_level_per_eV_per_atom_of_its_element": {"Ni 3d": 0.007, "Pt 5d": 0.44, "O 2p": 0.23}}, "ground_state": {"method": "r²SCAN+U", "program": "our DFT code", "energy_above_hull_meV_per_atom": 0, "magnetic_order": "ferromagnetic", "kind_of_order_is_decided_in_this_method": false}, "notes_on_the_results": {"notes": ["Within 1.5 eV of the Fermi level the density of states, per eV and atom and averaged over about 0.1 eV, is highest (0.90) at −0.50 eV. Within 1.5 eV of the Fermi level it is lowest (0.048) at +1.30 eV.", "The remaining notes are on the crystal's structure and ground state.", "The crystal's relaxation moved far from the starting structure.", "The crystal's relaxation began in space group Pmmm with 29 atoms in the primitive cell, and didn't keep that symmetry.", "The magnetic order is undecided, since the lowest states are too close to rank with confidence.", "The electrons with a U may settle in several states, and this is the lowest that a search found in this cell.", "The crystal comes out as a metal with its U, which suits insulators: a U favours moments, and an order of charges or orbitals that would open a gap can be missed."]}, "run_times": {"this_property": ["Our DFT code, r²SCAN+U single point with density of states (29 atoms, 196 k-points, 864-point k-mesh for the density of states, spin-polarised): 21 min on 16 vCPUs (Intel Xeon).", "Our DFT code, r²SCAN+U single point with density of states (29 atoms, 500 k-points, 864-point k-mesh for the density of states, spin-polarised): 15 min on 32 vCPUs (Intel Xeon).", "Together these used 14 vCPU-hours."]}}